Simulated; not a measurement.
{"material": "amorphous Hf₂Lu₂O₇ on GaN", "family": "amorphous insulators on GaN and silicon carbide", "design": {"channel": "GaN", "host": "Hf", "guest": "Lu", "share": 0.5, "nitrogen": 0}, "what": "one periodic stack of amorphous Hf₂Lu₂O₇ and GaN(0001), with two interfaces", "formula": "Ga120Hf20Lu20H18N120O79", "method": "Quenched from the melt with the learned potential PET-MAD, and partly relaxed in r²SCAN with the channel's inner planes held. The barriers use this stack's line-up, HSE06 edges for the channel, and dielectric-dependent PBE0 edges for the vibrating glass. The channel is two mirrored halves, whose backs are capped with hydrogen and face each other across a gap.", "check_against_measurements": {"summary": "Barriers for holes were compared with 18 photoemission values from three groups, mostly of simple oxides on GaN. A change of insulator within one group's values was 0.63 eV off, against 1.03 eV for predicting no change, but among the metal oxides alone it was hardly better than predicting no change. Barriers for electrons failed the same check (1.6 eV off, no better than no change), and oxynitrides, the interface's own dipole and the other properties are unchecked.", "properties": {"barrier for holes": {"bar": "missed, with an error in a change of 0.63 eV, where 0.5 was allowed and predicting no change gives 1.03", "least_change_taken_as_resolved": "0.65 eV"}}, "failed": {"barrier for electrons": "an error in a change of 1.63 eV, against a bar of 0.50 and 1.60 for predicting no change"}}, "known_limit": "Against 12 measured cases on GaN and SiC, ten of this method's conduction edges were within about 0.8 eV, as often high as low. MgO's was about 3 eV too low, and that of an oxide of Al and Ti 1.5 eV too high. So a change in the barrier for electrons between insulators was no better than predicting none.", "caveats": ["By our own rule, a cell is partly crystallised if its cations' strongest Bragg peak is over half a perfect crystal's. Glassy ones have 0.15 to 0.4 of it, and some lie between.", "The hybrid's gaps of these glasses can miss those of real films by about 2 eV either way. Silica's is 9.9 eV against a measured 8.9 (Afanas'ev and Stesmans, 2000), and MgO's barriers on GaN are 2.3 eV for holes and 0.1 for electrons, against a measured 1.2 and 2.8 (Supardan and colleagues, 2019)."], "against_photoemission": "This very pair wasn't compared. In the check's HfO₂ on GaN, the barrier for holes is 0.31 eV above the median of 2 series of measurements (whose values span 1.3 eV). This design may miss by another amount.", "quench_ps": 13.8, "partly_crystallised": false, "strongest_bragg_peak_of_the_cations": 0.346, "barriers_ev": {"electrons": 1.512, "holes": 1.363}, "r2scan_gap_at_one_k_point_ev": 2.349, "largest_force_left_ev_angstrom": 0.641, "structure_from_learned_potential": {"lattice_angstrom": [[9.567, 5.524, 0.0], [-9.567, 5.524, 0.0], [0.0, 0.0, 46.974]], "sites_fractional": [["Ga", 0.0014, 0.502, 0.5975], ["Ga", 0.1715, 0.8319, 0.5952], ["Ga", 0.9999, 0.9993, 0.5957], ["Ga", 0.1652, 0.332, 0.5972], ["Ga", 0.3336, 0.6641, 0.5971], ["Ga", 0.3285, 0.1648, 0.5971], ["Ga", 0.5003, 0.501, 0.595], ["Ga", 0.6663, 0.8391, 0.5964], ["Ga", 0.4973, 0.0067, 0.5977], ["Ga", 0.6669, 0.3357, 0.5996], ["Ga", 0.8351, 0.6685, 0.5954], ["Ga", 0.8289, 0.1673, 0.5974], ["N", 0.1676, 0.6637, 0.5827], ["N", 0.3327, 0.002, 0.5825], ["N", 0.1655, 0.167, 0.5828], ["N", 0.3321, 0.4979, 0.583], ["N", 0.4976, 0.837, 0.5846], ["N", 0.4999, 0.3324, 0.5845], ["N", 0.6673, 0.6713, 0.5831], ["N", 0.8334, 0.0023, 0.5832], ["N", 0.6659, 0.1712, 0.5838], ["N", 0.8322, 0.4987, 0.584], ["N", 0.0031, 0.8334, 0.5831], ["N", 0.998, 0.3336, 0.5844], ["Ga", 0.1667, 0.6658, 0.5416], ["Ga", 0.3337, 0.0005, 0.5416], ["Ga", 0.167, 0.167, 0.5417], ["Ga", 0.3327, 0.4995, 0.5417], ["Ga", 0.4993, 0.834, 0.5424], ["Ga", 0.5004, 0.3326, 0.5423], ["Ga", 0.6669, 0.6677, 0.5416], ["Ga", 0.8334, 0.0006, 0.5418], ["Ga", 0.6667, 0.1676, 0.5423], ["Ga", 0.8329, 0.4988, 0.5422], ["Ga", 0.0007, 0.8335, 0.5416], ["Ga", 0.9997, 0.3333, 0.5424], ["N", 0.0, 0.5, 0.5284], ["N", 0.1667, 0.8333, 0.5284], ["N", 0.0, 0.0, 0.5284], ["N", 0.1667, 0.3333, 0.5284], ["N", 0.3333, 0.6667, 0.5284], ["N", 0.3333, 0.1667, 0.5284], ["N", 0.5, 0.5, 0.5284], ["N", 0.6667, 0.8333, 0.5284], ["N", 0.5, 0.0, 0.5284], ["N", 0.6667, 0.3333, 0.5284], ["N", 0.8333, 0.6667, 0.5284], ["N", 0.8333, 0.1667, 0.5284], ["Ga", 0.0, 0.5, 0.4867], ["Ga", 0.1667, 0.8333, 0.4867], ["Ga", 0.0, 0.0, 0.4867], ["Ga", 0.1667, 0.3333, 0.4867], ["Ga", 0.3333, 0.6667, 0.4867], ["Ga", 0.3333, 0.1667, 0.4867], ["Ga", 0.5, 0.5, 0.4867], ["Ga", 0.6667, 0.8333, 0.4867], ["Ga", 0.5, 0.0, 0.4867], ["Ga", 0.6667, 0.3333, 0.4867], ["Ga", 0.8333, 0.6667, 0.4867], ["Ga", 0.8333, 0.1667, 0.4867], ["N", 0.1667, 0.6667, 0.4731], ["N", 0.3333, 1.0, 0.4731], ["N", 0.1667, 0.1667, 0.4731], ["N", 0.3333, 0.5, 0.4731], ["N", 0.5, 0.8333, 0.4731], ["N", 0.5, 0.3333, 0.4731], ["N", 0.6667, 0.6667, 0.4731], ["N", 0.8333, 1.0, 0.4731], ["N", 0.6667, 0.1667, 0.4731], ["N", 0.8333, 0.5, 0.4731], ["N", 0.0, 0.8333, 0.4731], ["N", 1.0, 0.3333, 0.4731], ["Ga", 0.1667, 0.6667, 0.4314], ["Ga", 0.3333, 1.0, 0.4314], ["Ga", 0.1667, 0.1667, 0.4314], ["Ga", 0.3333, 0.5, 0.4314], ["Ga", 0.5, 0.8333, 0.4314], ["Ga", 0.5, 0.3333, 0.4314], ["Ga", 0.6667, 0.6667, 0.4314], ["Ga", 0.8333, 1.0, 0.4314], ["Ga", 0.6667, 0.1667, 0.4314], ["Ga", 0.8333, 0.5, 0.4314], ["Ga", 0.0, 0.8333, 0.4314], ["Ga", 1.0, 0.3333, 0.4314], ["N", 0.0, 0.5, 0.4178], ["N", 0.1667, 0.8333, 0.4178], ["N", 0.0, 0.0, 0.4178], ["N", 0.1667, 0.3333, 0.4178], ["N", 0.3333, 0.6667, 0.4178], ["N", 0.3333, 0.1667, 0.4178], ["N", 0.5, 0.5, 0.4178], ["N", 0.6667, 0.8333, 0.4178], ["N", 0.5, 0.0, 0.4178], ["N", 0.6667, 0.3333, 0.4178], ["N", 0.8333, 0.6667, 0.4178], ["N", 0.8333, 0.1667, 0.4178], ["Ga", 0.0, 0.5, 0.3761], ["Ga", 0.1667, 0.8333, 0.3761], ["Ga", 0.0, 0.0, 0.3761], ["Ga", 0.1667, 0.3333, 0.3761], ["Ga", 0.3333, 0.6667, 0.3761], ["Ga", 0.3333, 0.1667, 0.3761], ["Ga", 0.5, 0.5, 0.3761], ["Ga", 0.6667, 0.8333, 0.3761], ["Ga", 0.5, 0.0, 0.3761], ["Ga", 0.6667, 0.3333, 0.3761], ["Ga", 0.8333, 0.6667, 0.3761], ["Ga", 0.8333, 0.1667, 0.3761], ["N", 0.1667, 0.6667, 0.3625], ["N", 0.3333, 1.0, 0.3625], ["N", 0.1667, 0.1667, 0.3625], ["N", 0.3333, 0.5, 0.3625], ["N", 0.5, 0.8333, 0.3625], ["N", 0.5, 0.3333, 0.3625], ["N", 0.6667, 0.6667, 0.3625], ["N", 0.8333, 1.0, 0.3625], ["N", 0.6667, 0.1667, 0.3625], ["N", 0.8333, 0.5, 0.3625], ["N", 0.0, 0.8333, 0.3625], ["N", 1.0, 0.3333, 0.3625], ["H", 0.3333, 1.0, 0.3408], ["H", 0.1667, 0.1667, 0.3408], ["H", 0.3333, 0.5, 0.3408], ["H", 0.5, 0.8333, 0.3408], ["H", 0.6667, 0.6667, 0.3408], ["H", 0.6667, 0.1667, 0.3408], ["H", 0.8333, 0.5, 0.3408], ["H", 0.0, 0.8333, 0.3408], ["H", 1.0, 0.3333, 0.3408], ["Ga", 0.9972, 0.5064, 0.0001], ["Ga", 0.1628, 0.841, 0.0002], ["Ga", 0.9973, 0.0023, 0.9996], ["Ga", 0.1631, 0.3366, 0.0006], ["Ga", 0.3297, 0.6694, 0.0072], ["Ga", 0.3379, 0.1776, 0.9997], ["Ga", 0.5023, 0.5098, 0.0012], ["Ga", 0.6666, 0.8401, 0.9983], ["Ga", 0.4871, 0.999, 0.9969], ["Ga", 0.6657, 0.3384, 0.0003], ["Ga", 0.8307, 0.6728, 0.9999], ["Ga", 0.8316, 0.1713, 0.9993], ["N", 0.1643, 0.6726, 0.0141], ["N", 0.3312, 0.0075, 0.0136], ["N", 0.1663, 0.1707, 0.0131], ["N", 0.3301, 0.5023, 0.0142], ["N", 0.4966, 0.8381, 0.0127], ["N", 0.5018, 0.3418, 0.0147], ["N", 0.6655, 0.6766, 0.0144], ["N", 0.833, 0.0065, 0.0135], ["N", 0.6603, 0.165, 0.0119], ["N", 0.8314, 0.5045, 0.0138], ["N", 0.9975, 0.8385, 0.0144], ["N", 0.9969, 0.3377, 0.0139], ["Ga", 0.1645, 0.6673, 0.0561], ["Ga", 0.3337, 0.0013, 0.0549], ["Ga", 0.1666, 0.1663, 0.0548], ["Ga", 0.3331, 0.4986, 0.0562], ["Ga", 0.5022, 0.8364, 0.0553], ["Ga", 0.5003, 0.3338, 0.0555], ["Ga", 0.6672, 0.6686, 0.0552], ["Ga", 0.8338, 0.001, 0.0548], ["Ga", 0.6657, 0.1661, 0.0542], ["Ga", 0.8327, 0.5006, 0.0551], ["Ga", 0.9995, 0.8342, 0.0553], ["Ga", 0.9991, 0.3333, 0.0551], ["N", 0.0, 0.5, 0.0689], ["N", 0.1667, 0.8333, 0.0689], ["N", 0.0, 0.0, 0.0689], ["N", 0.1667, 0.3333, 0.0689], ["N", 0.3333, 0.6667, 0.0689], ["N", 0.3333, 0.1667, 0.0689], ["N", 0.5, 0.5, 0.0689], ["N", 0.6667, 0.8333, 0.0689], ["N", 0.5, 0.0, 0.0689], ["N", 0.6667, 0.3333, 0.0689], ["N", 0.8333, 0.6667, 0.0689], ["N", 0.8333, 0.1667, 0.0689], ["Ga", 0.0, 0.5, 0.1106], ["Ga", 0.1667, 0.8333, 0.1106], ["Ga", 0.0, 0.0, 0.1106], ["Ga", 0.1667, 0.3333, 0.1106], ["Ga", 0.3333, 0.6667, 0.1106], ["Ga", 0.3333, 0.1667, 0.1106], ["Ga", 0.5, 0.5, 0.1106], ["Ga", 0.6667, 0.8333, 0.1106], ["Ga", 0.5, 0.0, 0.1106], ["Ga", 0.6667, 0.3333, 0.1106], ["Ga", 0.8333, 0.6667, 0.1106], ["Ga", 0.8333, 0.1667, 0.1106], ["N", 0.1667, 0.6667, 0.1242], ["N", 0.3333, 1.0, 0.1242], ["N", 0.1667, 0.1667, 0.1242], ["N", 0.3333, 0.5, 0.1242], ["N", 0.5, 0.8333, 0.1242], ["N", 0.5, 0.3333, 0.1242], ["N", 0.6667, 0.6667, 0.1242], ["N", 0.8333, 1.0, 0.1242], ["N", 0.6667, 0.1667, 0.1242], ["N", 0.8333, 0.5, 0.1242], ["N", 0.0, 0.8333, 0.1242], ["N", 1.0, 0.3333, 0.1242], ["Ga", 0.1667, 0.6667, 0.1659], ["Ga", 0.3333, 1.0, 0.1659], ["Ga", 0.1667, 0.1667, 0.1659], ["Ga", 0.3333, 0.5, 0.1659], ["Ga", 0.5, 0.8333, 0.1659], ["Ga", 0.5, 0.3333, 0.1659], ["Ga", 0.6667, 0.6667, 0.1659], ["Ga", 0.8333, 1.0, 0.1659], ["Ga", 0.6667, 0.1667, 0.1659], ["Ga", 0.8333, 0.5, 0.1659], ["Ga", 0.0, 0.8333, 0.1659], ["Ga", 1.0, 0.3333, 0.1659], ["N", 0.0, 0.5, 0.1795], ["N", 0.1667, 0.8333, 0.1795], ["N", 0.0, 0.0, 0.1795], ["N", 0.1667, 0.3333, 0.1795], ["N", 0.3333, 0.6667, 0.1795], ["N", 0.3333, 0.1667, 0.1795], ["N", 0.5, 0.5, 0.1795], ["N", 0.6667, 0.8333, 0.1795], ["N", 0.5, 0.0, 0.1795], ["N", 0.6667, 0.3333, 0.1795], ["N", 0.8333, 0.6667, 0.1795], ["N", 0.8333, 0.1667, 0.1795], ["Ga", 0.0, 0.5, 0.2212], ["Ga", 0.1667, 0.8333, 0.2212], ["Ga", 0.0, 0.0, 0.2212], ["Ga", 0.1667, 0.3333, 0.2212], ["Ga", 0.3333, 0.6667, 0.2212], ["Ga", 0.3333, 0.1667, 0.2212], ["Ga", 0.5, 0.5, 0.2212], ["Ga", 0.6667, 0.8333, 0.2212], ["Ga", 0.5, 0.0, 0.2212], ["Ga", 0.6667, 0.3333, 0.2212], ["Ga", 0.8333, 0.6667, 0.2212], ["Ga", 0.8333, 0.1667, 0.2212], ["N", 0.1667, 0.6667, 0.2348], ["N", 0.3333, 1.0, 0.2348], ["N", 0.1667, 0.1667, 0.2348], ["N", 0.3333, 0.5, 0.2348], ["N", 0.5, 0.8333, 0.2348], ["N", 0.5, 0.3333, 0.2348], ["N", 0.6667, 0.6667, 0.2348], ["N", 0.8333, 1.0, 0.2348], ["N", 0.6667, 0.1667, 0.2348], ["N", 0.8333, 0.5, 0.2348], ["N", 0.0, 0.8333, 0.2348], ["N", 1.0, 0.3333, 0.2348], ["H", 0.3333, 1.0, 0.2565], ["H", 0.1667, 0.1667, 0.2565], ["H", 0.3333, 0.5, 0.2565], ["H", 0.5, 0.8333, 0.2565], ["H", 0.6667, 0.6667, 0.2565], ["H", 0.6667, 0.1667, 0.2565], ["H", 0.8333, 0.5, 0.2565], ["H", 0.0, 0.8333, 0.2565], ["H", 1.0, 0.3333, 0.2565], ["Hf", 0.8732, 0.5676, 0.8167], ["O", 0.7062, 0.2307, 0.8571], ["Lu", 0.3334, 0.8975, 0.8327], ["Lu", 0.835, 0.9072, 0.8221], ["O", 0.5166, 0.0823, 0.8045], ["O", 0.3739, 0.1234, 0.743], ["Hf", 0.4788, 0.1888, 0.6616], ["Hf", 0.171, 0.5372, 0.8228], ["Hf", 0.1936, 0.7294, 0.768], ["O", 0.0257, 0.1011, 0.8085], ["O", 0.5357, 0.3564, 0.8584], ["O", 0.6938, 0.5157, 0.9111], ["O", 0.664, 0.8433, 0.6368], ["O", 0.1135, 0.1047, 0.7473], ["O", 0.5467, 0.0933, 0.6925], ["O", 0.2117, 0.8914, 0.7954], ["Lu", 0.5339, 0.815, 0.7827], ["O", 0.9212, 0.2029, 0.7431], ["O", 0.8063, 0.0306, 0.6902], ["O", 0.5079, 0.5247, 0.9628], ["O", 0.1971, 0.8256, 0.6339], ["O", 0.8125, 0.1495, 0.6366], ["O", 0.1593, 0.3173, 0.6364], ["O", 0.685, 0.4653, 0.8006], ["O", 0.2366, 0.0514, 0.9105], ["O", 0.3233, 0.2244, 0.7971], ["Lu", 0.3661, 0.6461, 0.7208], ["O", 0.2219, 0.2441, 0.8637], ["Hf", 0.0149, 0.3677, 0.9386], ["O", 0.8817, 0.4116, 0.6929], ["O", 0.8237, 0.6638, 0.6345], ["Lu", 0.98, 0.1466, 0.6574], ["O", 0.3217, 0.7126, 0.7984], ["Lu", 0.7129, 0.6651, 0.7746], ["O", 0.1992, 0.5248, 0.6859], ["Lu", 0.5173, 0.2665, 0.8169], ["Hf", 0.2618, 0.8968, 0.9264], ["O", 0.5083, 0.5201, 0.6346], ["Hf", 0.6643, 0.6781, 0.6543], ["O", 0.9995, 0.1892, 0.9139], ["Lu", 0.559, 0.8631, 0.8843], ["O", 0.3949, 0.8879, 0.8987], ["O", 0.4554, 0.9939, 0.9575], ["Hf", 0.3779, 0.9699, 0.7158], ["O", 0.6484, 0.3294, 0.961], ["Hf", 0.206, 0.271, 0.822], ["O", 0.3443, 0.4344, 0.7213], ["O", 0.539, 0.2331, 0.9073], ["O", 0.4633, 0.3367, 0.686], ["Hf", 0.9347, 0.2026, 0.7847], ["O", 0.162, 0.8504, 0.9623], ["O", 0.7512, 0.0102, 0.7927], ["Hf", 0.2225, 0.0439, 0.7706], ["Hf", 0.3644, 0.1921, 0.8811], ["Hf", 0.8287, 0.9974, 0.9348], ["O", 0.5092, 0.0459, 0.6362], ["Hf", 0.6804, 0.0961, 0.8256], ["O", 0.7493, 0.6091, 0.6853], ["Lu", 0.1748, 0.1786, 0.9375], ["O", 0.1651, 0.4859, 0.9067], ["O", 0.712, 0.0535, 0.9077], ["O", 0.6423, 0.7473, 0.8078], ["O", 0.526, 0.9052, 0.8411], ["O", 0.5205, 0.6446, 0.6859], ["Hf", 0.703, 0.3859, 0.882], ["Lu", 0.2703, 0.2212, 0.7137], ["Lu", 0.6416, 0.0019, 0.6626], ["O", 0.8309, 0.2751, 0.8041], ["O", 0.848, 0.8537, 0.7455], ["Lu", 0.0564, 0.5767, 0.8835], ["O", 0.3565, 0.2222, 0.9611], ["Lu", 0.6325, 0.1495, 0.9374], ["O", 0.7527, 0.5696, 0.7402], ["O", 0.9912, 0.9312, 0.6952], ["O", 0.8264, 0.6883, 0.9627], ["Lu", 0.0318, 0.3886, 0.7151], ["O", 0.89, 0.7467, 0.8075], ["O", 0.5397, 0.6748, 0.751], ["O", 0.3502, 0.086, 0.847], ["O", 0.1536, 0.3389, 0.9611], ["O", 0.0028, 0.9959, 0.6349], ["O", 0.3388, 0.8056, 0.6902], ["O", 0.6751, 0.8903, 0.9613], ["O", 0.0393, 0.5815, 0.7954], ["Lu", 0.1172, 0.9288, 0.6599], ["O", 0.802, 0.0353, 0.8509], ["Lu", 0.873, 0.7152, 0.9222], ["O", 0.4656, 0.6452, 0.8867], ["Hf", 0.8482, 0.5116, 0.6628], ["O", 0.0884, 0.2253, 0.697], ["O", 0.3085, 0.4785, 0.8378], ["Lu", 0.9313, 0.7389, 0.7186], ["O", 0.6677, 0.3483, 0.6409], ["O", 0.8375, 0.1943, 0.9587], ["O", 0.1587, 0.5726, 0.7411], ["O", 0.149, 0.8512, 0.741], ["O", 0.318, 0.1458, 0.6361], ["Hf", 0.1909, 0.675, 0.6608], ["Hf", 0.3086, 0.4664, 0.8834], ["O", 0.3636, 0.3513, 0.9098], ["Lu", 0.5711, 0.5189, 0.7152], ["O", 0.0313, 0.7037, 0.6797], ["Hf", 0.5302, 0.3953, 0.9399], ["O", 0.0423, 0.4026, 0.8532], ["O", 0.0122, 0.5098, 0.9616], ["O", 0.005, 0.5259, 0.637], ["O", 0.8651, 0.5471, 0.8591], ["O", 0.0787, 0.7456, 0.9083], ["O", 0.1281, 0.366, 0.7958], ["O", 0.1847, 0.69, 0.8487], ["O", 0.8186, 0.8612, 0.9073], ["O", 0.8696, 0.3722, 0.9049], ["Hf", 0.9263, 0.0296, 0.7225], ["O", 0.2901, 0.0507, 0.6882], ["Lu", 0.8891, 0.2142, 0.8781], ["Lu", 0.3265, 0.4631, 0.6623], ["O", 0.3185, 0.635, 0.6361], ["O", 0.9956, 0.022, 0.96], ["O", 0.3974, 0.8426, 0.7473]]}, "structure_after_r2scan": {"lattice_angstrom": [[9.567, 5.524, 0.0], [-9.567, 5.524, 0.0], [0.0, 0.0, 46.974]], "sites_fractional": [["Ga", 0.0016, 0.5016, 0.5977], ["Ga", 0.1722, 0.8323, 0.5959], ["Ga", 0.002, 0.9983, 0.5961], ["Ga", 0.1648, 0.3305, 0.5973], ["Ga", 0.3342, 0.6627, 0.5971], ["Ga", 0.332, 0.1677, 0.5971], ["Ga", 0.5013, 0.4997, 0.5956], ["Ga", 0.6677, 0.8377, 0.5968], ["Ga", 0.4983, 0.0058, 0.5978], ["Ga", 0.668, 0.3355, 0.5996], ["Ga", 0.8365, 0.6684, 0.5965], ["Ga", 0.8294, 0.1664, 0.5976], ["N", 0.1686, 0.664, 0.583], ["N", 0.3334, 0.0023, 0.583], ["N", 0.1664, 0.1663, 0.583], ["N", 0.333, 0.4964, 0.5832], ["N", 0.499, 0.8361, 0.5847], ["N", 0.5031, 0.3341, 0.5839], ["N", 0.6686, 0.6702, 0.5835], ["N", 0.835, 0.0015, 0.5835], ["N", 0.6667, 0.1706, 0.5838], ["N", 0.8333, 0.4994, 0.5842], ["N", 0.0037, 0.8324, 0.5833], ["N", 0.9982, 0.3332, 0.5844], ["Ga", 0.1667, 0.666, 0.5419], ["Ga", 0.3337, 0.0006, 0.5419], ["Ga", 0.1671, 0.1669, 0.5419], ["Ga", 0.3329, 0.4993, 0.5419], ["Ga", 0.4996, 0.834, 0.5425], ["Ga", 0.5009, 0.333, 0.5423], ["Ga", 0.6671, 0.6675, 0.5419], ["Ga", 0.8337, 0.0006, 0.5421], ["Ga", 0.6668, 0.1677, 0.5424], ["Ga", 0.8329, 0.4991, 0.5425], ["Ga", 0.0007, 0.8333, 0.5418], ["Ga", 0.9997, 0.3334, 0.5426], ["N", 0.0, 0.5, 0.5284], ["N", 0.1667, 0.8333, 0.5284], ["N", 0.0, 0.0, 0.5284], ["N", 0.1667, 0.3333, 0.5284], ["N", 0.3333, 0.6667, 0.5284], ["N", 0.3333, 0.1667, 0.5284], ["N", 0.5, 0.5, 0.5284], ["N", 0.6667, 0.8333, 0.5284], ["N", 0.5, 0.0, 0.5284], ["N", 0.6667, 0.3333, 0.5284], ["N", 0.8333, 0.6667, 0.5284], ["N", 0.8333, 0.1667, 0.5284], ["Ga", 0.0, 0.5, 0.4867], ["Ga", 0.1667, 0.8333, 0.4867], ["Ga", 0.0, 0.0, 0.4867], ["Ga", 0.1667, 0.3333, 0.4867], ["Ga", 0.3333, 0.6667, 0.4867], ["Ga", 0.3333, 0.1667, 0.4867], ["Ga", 0.5, 0.5, 0.4867], ["Ga", 0.6667, 0.8333, 0.4867], ["Ga", 0.5, 0.0, 0.4867], ["Ga", 0.6667, 0.3333, 0.4867], ["Ga", 0.8333, 0.6667, 0.4867], ["Ga", 0.8333, 0.1667, 0.4867], ["N", 0.1667, 0.6667, 0.4731], ["N", 0.3333, 1.0, 0.4731], ["N", 0.1667, 0.1667, 0.4731], ["N", 0.3333, 0.5, 0.4731], ["N", 0.5, 0.8333, 0.4731], ["N", 0.5, 0.3333, 0.4731], ["N", 0.6667, 0.6667, 0.4731], ["N", 0.8333, 1.0, 0.4731], ["N", 0.6667, 0.1667, 0.4731], ["N", 0.8333, 0.5, 0.4731], ["N", 0.0, 0.8333, 0.4731], ["N", 1.0, 0.3333, 0.4731], ["Ga", 0.1667, 0.6667, 0.4314], ["Ga", 0.3333, 1.0, 0.4314], ["Ga", 0.1667, 0.1667, 0.4314], ["Ga", 0.3333, 0.5, 0.4314], ["Ga", 0.5, 0.8333, 0.4314], ["Ga", 0.5, 0.3333, 0.4314], ["Ga", 0.6667, 0.6667, 0.4314], ["Ga", 0.8333, 1.0, 0.4314], ["Ga", 0.6667, 0.1667, 0.4314], ["Ga", 0.8333, 0.5, 0.4314], ["Ga", 0.0, 0.8333, 0.4314], ["Ga", 1.0, 0.3333, 0.4314], ["N", 0.0, 0.5, 0.4178], ["N", 0.1667, 0.8333, 0.4178], ["N", 0.0, 0.0, 0.4178], ["N", 0.1667, 0.3333, 0.4178], ["N", 0.3333, 0.6667, 0.4178], ["N", 0.3333, 0.1667, 0.4178], ["N", 0.5, 0.5, 0.4178], ["N", 0.6667, 0.8333, 0.4178], ["N", 0.5, 0.0, 0.4178], ["N", 0.6667, 0.3333, 0.4178], ["N", 0.8333, 0.6667, 0.4178], ["N", 0.8333, 0.1667, 0.4178], ["Ga", 0.0, 0.5, 0.3761], ["Ga", 0.1667, 0.8333, 0.3761], ["Ga", 0.0, 0.0, 0.3761], ["Ga", 0.1667, 0.3333, 0.3761], ["Ga", 0.3333, 0.6667, 0.3761], ["Ga", 0.3333, 0.1667, 0.3761], ["Ga", 0.5, 0.5, 0.3761], ["Ga", 0.6667, 0.8333, 0.3761], ["Ga", 0.5, 0.0, 0.3761], ["Ga", 0.6667, 0.3333, 0.3761], ["Ga", 0.8333, 0.6667, 0.3761], ["Ga", 0.8333, 0.1667, 0.3761], ["N", 0.1667, 0.6667, 0.3625], ["N", 0.3333, 1.0, 0.3625], ["N", 0.1667, 0.1667, 0.3625], ["N", 0.3333, 0.5, 0.3625], ["N", 0.5, 0.8333, 0.3625], ["N", 0.5, 0.3333, 0.3625], ["N", 0.6667, 0.6667, 0.3625], ["N", 0.8333, 1.0, 0.3625], ["N", 0.6667, 0.1667, 0.3625], ["N", 0.8333, 0.5, 0.3625], ["N", 0.0, 0.8333, 0.3625], ["N", 1.0, 0.3333, 0.3625], ["H", 0.3333, 1.0, 0.3408], ["H", 0.1667, 0.1667, 0.3408], ["H", 0.3333, 0.5, 0.3408], ["H", 0.5, 0.8333, 0.3408], ["H", 0.6667, 0.6667, 0.3408], ["H", 0.6667, 0.1667, 0.3408], ["H", 0.8333, 0.5, 0.3408], ["H", 0.0, 0.8333, 0.3408], ["H", 1.0, 0.3333, 0.3408], ["Ga", 0.0006, 0.4994, 0.9994], ["Ga", 0.1644, 0.8336, 0.001], ["Ga", 0.0006, 0.996, 0.0003], ["Ga", 0.1663, 0.3287, 0.0003], ["Ga", 0.3318, 0.6647, 0.0068], ["Ga", 0.341, 0.1712, 0.0001], ["Ga", 0.5061, 0.5029, 0.9993], ["Ga", 0.6673, 0.8351, 0.9992], ["Ga", 0.4893, 0.9937, 0.9979], ["Ga", 0.6685, 0.3315, 0.9997], ["Ga", 0.8334, 0.6655, 0.9995], ["Ga", 0.8352, 0.1655, 0.9996], ["N", 0.1656, 0.6656, 0.0143], ["N", 0.3321, 0.0012, 0.0141], ["N", 0.1694, 0.1643, 0.0135], ["N", 0.3344, 0.4978, 0.013], ["N", 0.4986, 0.8329, 0.0135], ["N", 0.5053, 0.337, 0.0143], ["N", 0.6674, 0.6701, 0.0136], ["N", 0.8358, 0.0007, 0.0136], ["N", 0.6639, 0.1599, 0.0122], ["N", 0.8345, 0.4975, 0.0134], ["N", 0.9982, 0.8312, 0.0145], ["N", 0.0009, 0.3318, 0.0138], ["Ga", 0.1647, 0.6664, 0.056], ["Ga", 0.3336, 0.0007, 0.0551], ["Ga", 0.167, 0.1656, 0.055], ["Ga", 0.3338, 0.4979, 0.0556], ["Ga", 0.5019, 0.8356, 0.0556], ["Ga", 0.501, 0.3338, 0.0552], ["Ga", 0.6672, 0.6674, 0.0548], ["Ga", 0.8341, 0.0005, 0.055], ["Ga", 0.6663, 0.1658, 0.0543], ["Ga", 0.8331, 0.4996, 0.0548], ["Ga", 0.9992, 0.8331, 0.0554], ["Ga", 0.9996, 0.3329, 0.055], ["N", 0.0, 0.5, 0.0689], ["N", 0.1667, 0.8333, 0.0689], ["N", 0.0, 0.0, 0.0689], ["N", 0.1667, 0.3333, 0.0689], ["N", 0.3333, 0.6667, 0.0689], ["N", 0.3333, 0.1667, 0.0689], ["N", 0.5, 0.5, 0.0689], ["N", 0.6667, 0.8333, 0.0689], ["N", 0.5, 0.0, 0.0689], ["N", 0.6667, 0.3333, 0.0689], ["N", 0.8333, 0.6667, 0.0689], ["N", 0.8333, 0.1667, 0.0689], ["Ga", 0.0, 0.5, 0.1106], ["Ga", 0.1667, 0.8333, 0.1106], ["Ga", 0.0, 0.0, 0.1106], ["Ga", 0.1667, 0.3333, 0.1106], ["Ga", 0.3333, 0.6667, 0.1106], ["Ga", 0.3333, 0.1667, 0.1106], ["Ga", 0.5, 0.5, 0.1106], ["Ga", 0.6667, 0.8333, 0.1106], ["Ga", 0.5, 0.0, 0.1106], ["Ga", 0.6667, 0.3333, 0.1106], ["Ga", 0.8333, 0.6667, 0.1106], ["Ga", 0.8333, 0.1667, 0.1106], ["N", 0.1667, 0.6667, 0.1242], ["N", 0.3333, 1.0, 0.1242], ["N", 0.1667, 0.1667, 0.1242], ["N", 0.3333, 0.5, 0.1242], ["N", 0.5, 0.8333, 0.1242], ["N", 0.5, 0.3333, 0.1242], ["N", 0.6667, 0.6667, 0.1242], ["N", 0.8333, 1.0, 0.1242], ["N", 0.6667, 0.1667, 0.1242], ["N", 0.8333, 0.5, 0.1242], ["N", 0.0, 0.8333, 0.1242], ["N", 1.0, 0.3333, 0.1242], ["Ga", 0.1667, 0.6667, 0.1659], ["Ga", 0.3333, 1.0, 0.1659], ["Ga", 0.1667, 0.1667, 0.1659], ["Ga", 0.3333, 0.5, 0.1659], ["Ga", 0.5, 0.8333, 0.1659], ["Ga", 0.5, 0.3333, 0.1659], ["Ga", 0.6667, 0.6667, 0.1659], ["Ga", 0.8333, 1.0, 0.1659], ["Ga", 0.6667, 0.1667, 0.1659], ["Ga", 0.8333, 0.5, 0.1659], ["Ga", 0.0, 0.8333, 0.1659], ["Ga", 1.0, 0.3333, 0.1659], ["N", 0.0, 0.5, 0.1795], ["N", 0.1667, 0.8333, 0.1795], ["N", 0.0, 0.0, 0.1795], ["N", 0.1667, 0.3333, 0.1795], ["N", 0.3333, 0.6667, 0.1795], ["N", 0.3333, 0.1667, 0.1795], ["N", 0.5, 0.5, 0.1795], ["N", 0.6667, 0.8333, 0.1795], ["N", 0.5, 0.0, 0.1795], ["N", 0.6667, 0.3333, 0.1795], ["N", 0.8333, 0.6667, 0.1795], ["N", 0.8333, 0.1667, 0.1795], ["Ga", 0.0, 0.5, 0.2212], ["Ga", 0.1667, 0.8333, 0.2212], ["Ga", 0.0, 0.0, 0.2212], ["Ga", 0.1667, 0.3333, 0.2212], ["Ga", 0.3333, 0.6667, 0.2212], ["Ga", 0.3333, 0.1667, 0.2212], ["Ga", 0.5, 0.5, 0.2212], ["Ga", 0.6667, 0.8333, 0.2212], ["Ga", 0.5, 0.0, 0.2212], ["Ga", 0.6667, 0.3333, 0.2212], ["Ga", 0.8333, 0.6667, 0.2212], ["Ga", 0.8333, 0.1667, 0.2212], ["N", 0.1667, 0.6667, 0.2348], ["N", 0.3333, 1.0, 0.2348], ["N", 0.1667, 0.1667, 0.2348], ["N", 0.3333, 0.5, 0.2348], ["N", 0.5, 0.8333, 0.2348], ["N", 0.5, 0.3333, 0.2348], ["N", 0.6667, 0.6667, 0.2348], ["N", 0.8333, 1.0, 0.2348], ["N", 0.6667, 0.1667, 0.2348], ["N", 0.8333, 0.5, 0.2348], ["N", 0.0, 0.8333, 0.2348], ["N", 1.0, 0.3333, 0.2348], ["H", 0.3333, 1.0, 0.2565], ["H", 0.1667, 0.1667, 0.2565], ["H", 0.3333, 0.5, 0.2565], ["H", 0.5, 0.8333, 0.2565], ["H", 0.6667, 0.6667, 0.2565], ["H", 0.6667, 0.1667, 0.2565], ["H", 0.8333, 0.5, 0.2565], ["H", 0.0, 0.8333, 0.2565], ["H", 1.0, 0.3333, 0.2565], ["Hf", 0.8601, 0.5108, 0.8133], ["O", 0.7247, 0.1808, 0.856], ["Lu", 0.3472, 0.8524, 0.832], ["Lu", 0.8717, 0.8933, 0.8099], ["O", 0.5368, 0.0001, 0.8049], ["O", 0.3587, 0.0924, 0.7423], ["Hf", 0.4855, 0.1899, 0.6611], ["Hf", 0.1948, 0.5101, 0.8212], ["Hf", 0.1919, 0.7089, 0.7686], ["O", 0.0864, 0.0436, 0.8034], ["O", 0.5529, 0.3074, 0.8562], ["O", 0.7017, 0.4782, 0.9086], ["O", 0.6658, 0.8375, 0.6371], ["O", 0.1156, 0.0952, 0.746], ["O", 0.5502, 0.0871, 0.6927], ["O", 0.2343, 0.8743, 0.7961], ["Lu", 0.5421, 0.8215, 0.7767], ["O", 0.9162, 0.2053, 0.7424], ["O", 0.8047, 0.0255, 0.6906], ["O", 0.5172, 0.5016, 0.9607], ["O", 0.1925, 0.8233, 0.6346], ["O", 0.8107, 0.1439, 0.6366], ["O", 0.1531, 0.3142, 0.6363], ["O", 0.6572, 0.4238, 0.8029], ["O", 0.2483, 0.0193, 0.9096], ["O", 0.3561, 0.1982, 0.7965], ["Lu", 0.36, 0.6355, 0.7192], ["O", 0.2385, 0.2077, 0.8603], ["Hf", 0.0252, 0.3448, 0.9386], ["O", 0.8755, 0.3953, 0.6921], ["O", 0.8309, 0.669, 0.6359], ["Lu", 0.9774, 0.1389, 0.6574], ["O", 0.3351, 0.6889, 0.7973], ["Lu", 0.6549, 0.5983, 0.7831], ["O", 0.1957, 0.5179, 0.6845], ["Lu", 0.5403, 0.2067, 0.8154], ["Hf", 0.2547, 0.8566, 0.9276], ["O", 0.5111, 0.5169, 0.6352], ["Hf", 0.6647, 0.6738, 0.6556], ["O", 0.0094, 0.1565, 0.9143], ["Lu", 0.5557, 0.7963, 0.8959], ["O", 0.3836, 0.8058, 0.9105], ["O", 0.4582, 0.9793, 0.9592], ["Hf", 0.3803, 0.965, 0.7136], ["O", 0.6524, 0.3078, 0.9605], ["Hf", 0.2264, 0.2356, 0.8188], ["O", 0.3355, 0.4216, 0.7163], ["O", 0.549, 0.1987, 0.9067], ["O", 0.4769, 0.3227, 0.6896], ["Hf", 0.9155, 0.2283, 0.7834], ["O", 0.1592, 0.8261, 0.9632], ["O", 0.7924, 0.0324, 0.7929], ["Hf", 0.2048, 0.0119, 0.772], ["Hf", 0.378, 0.157, 0.8794], ["Hf", 0.8333, 0.9736, 0.936], ["O", 0.5086, 0.0408, 0.6363], ["Hf", 0.6816, 0.0117, 0.8336], ["O", 0.7472, 0.6019, 0.6874], ["Lu", 0.1827, 0.1469, 0.9368], ["O", 0.1744, 0.4565, 0.9081], ["O", 0.7205, 0.0261, 0.908], ["O", 0.6489, 0.7674, 0.8063], ["O", 0.5292, 0.8635, 0.8549], ["O", 0.5214, 0.6439, 0.686], ["Hf", 0.7164, 0.3447, 0.8808], ["Lu", 0.2687, 0.2039, 0.7134], ["Lu", 0.6409, 0.994, 0.6628], ["O", 0.8111, 0.3032, 0.8018], ["O", 0.8427, 0.8621, 0.7496], ["Lu", 0.0686, 0.5457, 0.8833], ["O", 0.3634, 0.2028, 0.9612], ["Lu", 0.638, 0.1207, 0.9382], ["O", 0.7314, 0.5611, 0.7452], ["O", 0.9754, 0.9121, 0.6978], ["O", 0.8298, 0.6581, 0.9619], ["Lu", 0.0323, 0.3781, 0.7129], ["O", 0.864, 0.6914, 0.804], ["O", 0.5206, 0.6477, 0.751], ["O", 0.3742, 0.0419, 0.8476], ["O", 0.1579, 0.3089, 0.9613], ["O", 0.007, 0.9914, 0.6354], ["O", 0.3426, 0.7971, 0.6889], ["O", 0.6727, 0.8754, 0.9615], ["O", 0.0519, 0.5527, 0.7966], ["Lu", 0.092, 0.9, 0.6627], ["O", 0.8553, 0.01, 0.8472], ["Lu", 0.8666, 0.6806, 0.9211], ["O", 0.4599, 0.5853, 0.885], ["Hf", 0.8495, 0.5083, 0.6643], ["O", 0.0869, 0.2135, 0.6965], ["O", 0.3293, 0.4455, 0.8326], ["Lu", 0.9102, 0.7297, 0.7245], ["O", 0.6704, 0.3482, 0.6407], ["O", 0.8443, 0.1732, 0.959], ["O", 0.155, 0.5518, 0.7411], ["O", 0.1118, 0.8155, 0.7471], ["O", 0.3398, 0.1781, 0.6358], ["Hf", 0.191, 0.6705, 0.6603], ["Hf", 0.2941, 0.4158, 0.8803], ["O", 0.3623, 0.3106, 0.9081], ["Lu", 0.5647, 0.5123, 0.7161], ["O", 0.0289, 0.6906, 0.682], ["Hf", 0.533, 0.3674, 0.938], ["O", 0.0855, 0.372, 0.8564], ["O", 0.0251, 0.4885, 0.9615], ["O", 0.0025, 0.5233, 0.6371], ["O", 0.8754, 0.4976, 0.8554], ["O", 0.0727, 0.7102, 0.9078], ["O", 0.109, 0.3138, 0.7991], ["O", 0.2057, 0.651, 0.8496], ["O", 0.7876, 0.8158, 0.9104], ["O", 0.884, 0.3399, 0.9034], ["Hf", 0.9261, 0.0277, 0.7241], ["O", 0.2833, 0.0352, 0.6862], ["Lu", 0.9122, 0.1812, 0.8774], ["Lu", 0.3235, 0.4533, 0.6623], ["O", 0.3178, 0.6303, 0.6357], ["O", 0.9997, 0.9966, 0.9605], ["O", 0.3874, 0.8275, 0.7455]]}, "definitions": "The barrier for holes is the channel's valence edge less the insulator's, and that for electrons is the insulator's conduction edge less the channel's. By our own rule, the glass's valence edge passes over one filled level for every 20 anions, which in oxides usually puts it 0.2 to 0.7 eV under the highest, and with nitrogen can put it further. Its conduction edge passes over up to as many empty levels that are spread over fewer than ten atoms.", "run_times": ["r²SCAN and HSE06 on the channel's crystal (4 atoms): 11 s on 16 vCPUs (Intel Xeon).", "melt, quench and vibrations of the glass with PET-MAD, 6 runs (99 atoms): 1,200 to 2,535 s each on 4 vCPUs (AMD EPYC, Intel Xeon).", "r²SCAN relaxation of the glass in the DFT code, 6 runs (99 atoms): 207 to 644 s each on 16 vCPUs (AMD EPYC, Intel Xeon).", "levels of the glass in the DFT code, once with HSE06 and twice with dielectric-dependent PBE0, 6 runs (99 atoms): 538 to 1,775 s each on 16 vCPUs (AMD EPYC, Intel Xeon).", "melt and quench of the insulator on the channel with PET-MAD, 10 runs (287 atoms): 1,375 to 1,988 s each on 16 vCPUs (AMD EPYC).", "r²SCAN relaxation of the stack in the DFT code, 10 runs (377 atoms): 572 to 1,233 s each on 16 vCPUs (AMD EPYC, Intel Xeon)."]}